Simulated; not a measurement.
{"material": "HfO2 with La on 6.25% of the cation sites and compensating vacancies on 1.56% of the O sites, as a (001) film at 0% biaxial strain", "series": ["Fluorite oxides with 2 La on cation sites and 1 anion vacancy, in a cell of 32 formula units, as a (001) film at 0% strain: the host changes", "HfO2 with 2 X on cation sites and 1 anion vacancy, in a cell of 32 formula units, as a (001) film at 0% strain: the element X changes", "HfO2 with 2n La on cation sites and n anion vacancies, in a cell of 32 formula units, as a (001) film at 0% strain: the number n changes", "HfO2 with 2 La on cation sites and 1 anion vacancy, in a cell of 32 formula units, as a (001) film: the strain changes"], "method": "Plane-wave PAW DFT in our DFT code, with static nuclei, in a neutral periodic cell of 32 formula units, Hf30La2O63. Structures were searched with the learned potential PET-MAD, which also proposed the steps, and relaxed on r²SCAN+rVV10's forces at the k-point (¼, ¼, ¼). Values in r²SCAN, PBEsol and LDA are each relaxed again in that functional, on its own lattice, and HSE06's are single points on the r²SCAN+rVV10 structures. Energies, gaps and charges are taken on four k-points that include Γ, after a search for lower electronic states, which also tries spin in the main method, and in the others if the gap is narrow. A gap is between the last filled and the first empty level there, a defect's included. The smooth cutoff is centred at 570 eV, or 510 eV in HSE06. The film is a bulk cell with no surfaces, whose plane is held at this strain from the same composition's stress-free polar phase (positive is tensile). It can stretch and shear out of that plane. The polar phase's long axis is a, its polar and spacer layers alternate along b, and its polar axis is c. Space groups are those of the pure oxides. The starting state was tested for a plateau by relaxing its atoms further, towards 0.001 eV/Å, and then its cell if they moved, and any fall of over 0.5 meV per formula unit was kept. The reversed states and any minimum on a route weren't tested so. The cations are in one fixed quasi-random arrangement. Coordinations are Hoppe's effective ones, with their weighted bond lengths. The dopants' and vacancies' sites aren't searched again in the reversed state, so it can differ in energy. Uniform reversal is a climbing elastic band on which the rows of anions along c are held in step, as is the ions' net shift along a and b. The atoms are otherwise free. A barrier is its top over the starting state. That top wasn't tested for a second unstable direction, so a lower way may lie beside it. The polarisation is half the charge that a reversal moves along c, by Berry phases. Those phases, and the images' and the reversed state's energies, are at (¼, ¼, ¼). The steepest slope is the field along c at which the band's own path would run downhill throughout. Nothing is relaxed in a field, so it only estimates the intrinsic coercive field. Real films switch by nuclei and moving walls, at lower fields. The free path holds no atoms, and its barrier depends on the cell's size. It was searched with PET-MAD, on which its way between the saddles rests. The other methods have only the saddle that is highest in the main one.", "known_errors": ["The checks against measurements give mean differences, for r²SCAN+rVV10 unless another method is named. Our marks were set beforehand. A value's is in brackets, and changes between compositions or stresses have to be within 50% of their size, with 80% going the right way.", "The polarisation by the tetragonal route, against spontaneous ones inferred from Y-doped HfO2 films: 12% off on 3 values (mark 20%). This met our marks.", "That polarisation, against √3 times the remanent one of (111) HfO2 films with Ce, Y or Zr: 2.1 times as large on 5 values (mark 20%); the changes are 46% off; 2 of 2 go the right way. This missed our marks. A remanent value counts only the part of a film that is polar and switches.", "The steepest slope of a uniform reversal's energy against its polarisation, on the route where it's least, against the coercive fields along c of (111) HfO2 films with Ce, Y or Zr: 7.7 times as large on 5 values (mark 50%). This missed our marks. Films switch by nuclei and moving walls.", "Barriers have no measured values. Other dopants weren't checked, nor the effects of vacancies or strain.", "VASP's r²SCAN+rVV10 differs by 4% on 22 barriers (of 74 meV per formula unit on average).", "In undoped crystals, on 24 barriers (of 106 meV per formula unit on average), the differences from the RPA are 5% for r²SCAN+rVV10, 7% for r²SCAN, 5% for PBEsol, 9% for LDA and 12% for HSE06.", "The free path is searched twice, the second time harder, and the lower sound one is kept. ", "Our DFT code warns that the Berry phases' mesh is coarse, but 2×2×4 k-points changed 15 polarisations by 0.3% at most.", "Another quasi-random arrangement of the dopants changed 48 uniform barriers by 11% on average, and 37 meV per formula unit at most."], "doubts": ["Some of these results are doubtful; see the notes after them."], "starting_state": {"r²SCAN+rVV10": {"a_b_c_A": [5.263, 5.043, 5.091], "angles_deg": [89.8, 89.9, 90.0], "volume_per_cation_site_A3": 33.78, "by_element": {"La": {"coordination": 6.5, "bond_A": 2.388, "bader_charge_e": 2.14}, "Hf": {"coordination": 6.6, "bond_A": 2.13, "bader_charge_e": 2.73}, "O": {"coordination": 3.3, "bond_A": 2.134, "bader_charge_e": -1.36}}, "mean_anion_shifts_from_fluorite_A": {"tetragonal_along_a": 0.348, "polar_along_c": 0.277, "antipolar_along_c": 0.279}, "mean_stress_in_the_plane_GPa": 0.0}, "gap_eV": {"r²SCAN+rVV10": 3.98, "HSE06": 5.05}}, "uniform_reversal": {"by the tetragonal structure": {"motion": "The threefold oxygens go back through their fluorite sites, and the same layers end polar.", "barrier_meV_per_formula_unit": {"r²SCAN+rVV10": 71.7, "r²SCAN": 67.6, "PBEsol": 64.0, "LDA": 68.2, "HSE06": 63.3}, "polarisation_uC_per_cm2": {"r²SCAN+rVV10": 47.6, "r²SCAN": 45.7, "PBEsol": 47.8, "LDA": 49.9}, "steepest_slope_as_a_field_there_and_back_MV_per_cm": {"r²SCAN+rVV10": [13.8, 10.2], "r²SCAN": [15.2, 10.1], "PBEsol": [14.4, 11.1], "LDA": [16.6, 13.0]}, "reversed_state's_energy_meV_per_formula_unit": {"r²SCAN+rVV10": 47.0, "r²SCAN": 45.0, "PBEsol": 40.5, "LDA": 42.4}, "r²SCAN+rVV10": {"tetragonal_minimum": "a distorted one, in which only 34% of the Hf and Zr that could have eight bonds keep them", "anions'_mean_travel_against_the_cations_A": 0.523, "effective_charge_of_an_anion_over_that_travel_e": -1.95, "images": {"charge_switched_uC_per_cm2": [0.0, 7.3, 16.1, 25.7, 35.0, 42.3, 48.0, 51.7, 58.1, 69.2, 78.4, 87.5, 95.1], "energy_meV_per_formula_unit": [0.0, 12.5, 37.7, 57.4, 64.3, 56.0, 46.1, 54.7, 67.8, 71.6, 67.1, 54.5, 47.0], "largest_force_left_eV_per_A": 0.05}}, "top": {"r²SCAN+rVV10": {"a_b_c_A": [5.263, 5.043, 5.112], "angles_deg": [91.3, 88.4, 90.0], "volume_per_cation_site_A3": 33.91, "by_element": {"La": {"coordination": 7.2, "bond_A": 2.395, "bader_charge_e": 2.14}, "Hf": {"coordination": 6.3, "bond_A": 2.12, "bader_charge_e": 2.73}, "O": {"coordination": 3.2, "bond_A": 2.13, "bader_charge_e": -1.37}}, "mean_anion_shifts_from_fluorite_A": {"tetragonal_along_a": 0.302, "polar_along_c": -0.103, "antipolar_along_c": -0.102}, "mean_stress_in_the_plane_GPa": -1.4}, "gap_eV": {"r²SCAN+rVV10": 4.1, "HSE06": 5.19}}}, "with the layers changing roles": {"motion": "The spacer layers turn polar as the polar ones turn into spacers. Halfway is the Pbcn structure, or the tetragonal one where the antipolar shift vanishes.", "barrier_meV_per_formula_unit": {"r²SCAN+rVV10": 53.2, "r²SCAN": 37.7, "PBEsol": 40.9, "LDA": 54.6, "HSE06": 36.6}, "HSE06_along_the_band": {"about": "The r²SCAN+rVV10 top is image 9, where the start is 0. HSE06 was run on each inner image whose r²SCAN+rVV10 energy over the start is positive and exceeds 80% of HSE06's at that top, and its highest counts as its top. Its own path wasn't relaxed.", "energy_by_image_meV_per_formula_unit": {"3": 30.5, "4": 34.2, "5": 32.7, "6": 30.7, "7": 32.2, "8": 36.6, "9": 36.4, "10": 31.2, "11": 24.1, "12": 16.3, "13": 16.8, "14": 22.3, "15": 29.3, "16": 29.9, "17": 27.6, "18": 23.8, "19": 26.0, "20": 30.7, "21": 32.8, "22": 30.3, "23": 28.9, "the band's end": 29.0}}, "polarisation_uC_per_cm2": {"r²SCAN+rVV10": 47.5, "r²SCAN": 41.3, "PBEsol": 47.3, "LDA": 49.8}, "steepest_slope_as_a_field_there_and_back_MV_per_cm": {"r²SCAN+rVV10": [20.2, 8.5], "r²SCAN": [16.7, 8.3], "PBEsol": [18.0, 7.9], "LDA": [20.0, 9.4]}, "reversed_state's_energy_meV_per_formula_unit": {"r²SCAN+rVV10": 31.8, "r²SCAN": 26.7, "PBEsol": 28.7, "LDA": 31.3}, "antipolar_shift_near_halfway_A": {"r²SCAN+rVV10": 0.23, "r²SCAN": 0.25, "PBEsol": 0.24, "LDA": 0.23}, "r²SCAN+rVV10": {"anions'_mean_travel_against_the_cations_A": 0.523, "effective_charge_of_an_anion_over_that_travel_e": -1.94, "images": {"charge_switched_uC_per_cm2": [0.0, 4.0, 8.0, 12.1, 16.8, 19.1, 21.2, 24.7, 28.6, 31.9, 37.9, 43.5, 48.7, 53.8, 60.1, 67.5, 68.6, 73.1, 77.1, 79.9, 81.4, 83.2, 88.0, 91.6, 94.9], "energy_meV_per_formula_unit": [0.0, 7.0, 23.7, 38.0, 43.4, 41.9, 39.2, 44.0, 51.4, 53.2, 50.4, 45.2, 38.4, 38.0, 40.3, 44.7, 44.7, 39.6, 32.4, 34.5, 39.5, 41.0, 36.7, 33.7, 31.8], "largest_force_left_eV_per_A": 0.06}}, "top": {"r²SCAN+rVV10": {"a_b_c_A": [5.263, 5.043, 5.178], "angles_deg": [89.8, 95.6, 90.0], "volume_per_cation_site_A3": 34.19, "by_element": {"La": {"coordination": 6.6, "bond_A": 2.377, "bader_charge_e": 2.13}, "Hf": {"coordination": 6.4, "bond_A": 2.108, "bader_charge_e": 2.72}, "O": {"coordination": 3.2, "bond_A": 2.117, "bader_charge_e": -1.36}}, "mean_anion_shifts_from_fluorite_A": {"tetragonal_along_a": 0.374, "polar_along_c": 0.101, "antipolar_along_c": 0.251}, "mean_stress_in_the_plane_GPa": -5.7}, "gap_eV": {"r²SCAN+rVV10": 3.75, "HSE06": 4.84}}}, "across the cation planes": {"motion": "The threefold oxygens go on through a plane of cations, by the Pbcm structure. That moves charge the opposite way to the other two routes.", "barrier_meV_per_formula_unit": {"r²SCAN+rVV10": 155.4, "r²SCAN": 166.9, "PBEsol": 155.3, "LDA": 152.9, "HSE06": 180.8}, "polarisation_uC_per_cm2": {"r²SCAN+rVV10": 66.5, "r²SCAN": 67.9, "PBEsol": 66.7, "LDA": 66.3}, "steepest_slope_as_a_field_there_and_back_MV_per_cm": {"r²SCAN+rVV10": [17.9, 17.5], "r²SCAN": [18.6, 18.2], "PBEsol": [18.2, 17.9], "LDA": [18.6, 18.3]}, "reversed_state's_energy_meV_per_formula_unit": {"r²SCAN+rVV10": 5.8, "r²SCAN": 6.1, "PBEsol": 5.1, "LDA": 4.8}, "r²SCAN+rVV10": {"anions'_mean_travel_against_the_cations_A": 0.697, "effective_charge_of_an_anion_over_that_travel_e": -2.05, "images": {"charge_switched_uC_per_cm2": [0.0, 7.6, 17.5, 31.0, 47.6, 66.0, 84.6, 101.4, 115.2, 125.7, 133.0], "energy_meV_per_formula_unit": [0.0, 10.8, 46.5, 92.7, 136.8, 155.3, 138.4, 96.5, 47.4, 14.8, 5.8], "largest_force_left_eV_per_A": 0.08}}, "top": {"r²SCAN+rVV10": {"a_b_c_A": [5.263, 5.043, 4.998], "angles_deg": [90.9, 89.9, 90.0], "volume_per_cation_site_A3": 33.17, "by_element": {"La": {"coordination": 6.6, "bond_A": 2.413, "bader_charge_e": 2.13}, "Hf": {"coordination": 6.2, "bond_A": 2.117, "bader_charge_e": 2.71}, "O": {"coordination": 3.1, "bond_A": 2.114, "bader_charge_e": -1.36}}, "mean_anion_shifts_from_fluorite_A": {"tetragonal_along_a": 0.353, "polar_along_c": 0.612, "antipolar_along_c": 0.611}, "mean_stress_in_the_plane_GPa": 0.7}, "gap_eV": {"r²SCAN+rVV10": 3.95, "HSE06": 4.99}}}}, "easiest_uniform_route": {"r²SCAN+rVV10": "with the layers changing roles", "r²SCAN": "with the layers changing roles", "PBEsol": "with the layers changing roles", "LDA": "with the layers changing roles", "HSE06": "with the layers changing roles"}, "lowest_free_path_found": {"search": "PET-MAD relaxed 14 paths, towards 3 reversed states. The one that was kept, by its r²SCAN+rVV10 top, began as the route with the layers changing roles, taken as a moving front. It has 6 high summits in PET-MAD, of which r²SCAN+rVV10 refined 1.", "barrier_meV_per_formula_unit": {"r²SCAN+rVV10": 38.2, "LDA": 38.7}, "r²SCAN+rVV10": {"barrier_eV_per_cell": 1.22, "barrier_over_the_lowest_uniform_one": 0.72, "rows_of_oxygen_at_the_top": {"under a fifth of the way": 0, "on their way": 16, "over four fifths of the way": 0}}, "top": {"r²SCAN+rVV10": {"a_b_c_A": [5.263, 5.043, 5.177], "angles_deg": [89.7, 95.9, 90.0], "volume_per_cation_site_A3": 34.17, "by_element": {"La": {"coordination": 6.7, "bond_A": 2.394, "bader_charge_e": 2.14}, "Hf": {"coordination": 6.5, "bond_A": 2.111, "bader_charge_e": 2.72}, "O": {"coordination": 3.3, "bond_A": 2.119, "bader_charge_e": -1.36}}, "mean_anion_shifts_from_fluorite_A": {"tetragonal_along_a": 0.379, "polar_along_c": 0.096, "antipolar_along_c": 0.269}, "mean_stress_in_the_plane_GPa": -5.3}, "gap_eV": {"r²SCAN+rVV10": 3.72, "HSE06": 4.81}}}, "changes": {"from": "HfO2 with La on 6.25% of the cation sites and compensating vacancies on 1.56% of the O sites, stress-free", "the barrier to uniform reversal by the tetragonal structure, in meV per formula unit": {"r²SCAN+rVV10": 0.3, "r²SCAN": -0.6, "PBEsol": 1.0, "LDA": 4.5, "HSE06": 1.2, "methods_agree_on_the_sign": "too close to tell"}, "the barrier to uniform reversal with the layers changing roles, in meV per formula unit": {"r²SCAN": -21.9, "HSE06": -12.2, "methods_agree_on_the_sign": "yes among these, but there is no value in LDA", "note": "The other case's record lists a doubt on this."}, "the barrier to uniform reversal across the cation planes, in meV per formula unit": {"r²SCAN+rVV10": 2.0, "r²SCAN": 2.5, "PBEsol": 2.1, "LDA": 2.1, "HSE06": 1.2, "methods_agree_on_the_sign": "too close to tell"}, "the barrier on the lowest free path found, in meV per formula unit": {"methods_agree_on_the_sign": "yes among these, but there is no value in r²SCAN and PBEsol", "note": "The two paths lead to different reversed states, by different routes, which the methods can rank differently."}, "the polarisation that reverses by the tetragonal structure, in μC/cm²": {"r²SCAN+rVV10": -0.2, "r²SCAN": -0.3, "PBEsol": -0.2, "LDA": -0.3, "methods_agree_on_the_sign": "too close to tell"}, "the polarisation that reverses across the cation planes, in μC/cm²": {"r²SCAN+rVV10": 0.3, "r²SCAN": 0.2, "PBEsol": 0.2, "LDA": 0.1, "methods_agree_on_the_sign": "too close to tell"}}, "r²SCAN+rVV10_structure_at_the_top_with_the_layers_changing_roles": {"cell_A": [[10.527, 0.0, 0.0], [0.0, 10.087, 0.0], [-1.019, 0.036, 10.305]], "fractional_positions": {"La": "0.0125 0.0095 0.0234; 0.2416 0.4973 0.2517", "Hf": "0.0205 0.0125 0.4952; 0.9830 0.2718 0.2817; 0.9698 0.2527 0.7641; 0.0045 0.5177 0.9977; 0.0274 0.5154 0.5092; 0.9798 0.7388 0.2550; 0.9810 0.7692 0.7708; 0.2442 0.9858 0.2836; 0.2232 0.9950 0.7569; 0.2640 0.2261 0.9915; 0.2687 0.2367 0.5028; 0.2306 0.4825 0.7779; 0.2556 0.7389 0.9946; 0.2791 0.7367 0.5113; 0.5138 0.0226 0.0144; 0.5234 0.0132 0.5043; 0.5054 0.2636 0.2883; 0.4806 0.2563 0.7658; 0.5061 0.5183 0.9960; 0.5270 0.5244 0.5071; 0.4782 0.7518 0.2524; 0.4829 0.7741 0.7805; 0.7416 0.9846 0.2739; 0.7291 0.9916 0.7711; 0.7631 0.2390 0.0135; 0.7710 0.2358 0.5038; 0.7235 0.5130 0.2544; 0.7319 0.4820 0.7740; 0.7565 0.7354 0.9962; 0.7786 0.7365 0.5059", "O": "0.1937 0.1285 0.1349; 0.1172 0.1357 0.3709; 0.1647 0.1229 0.6161; 0.1179 0.1461 0.8668; 0.0505 0.4038 0.1628; 0.1497 0.3805 0.4181; 0.0637 0.4000 0.6832; 0.1641 0.3991 0.9509; 0.1175 0.6597 0.1093; 0.1173 0.6445 0.3791; 0.1947 0.5963 0.6142; 0.1061 0.6254 0.8614; 0.0740 0.9002 0.2124; 0.1806 0.9019 0.4451; 0.0634 0.8995 0.6586; 0.1423 0.8742 0.8900; 0.4298 0.1735 0.1172; 0.3739 0.1263 0.3726; 0.4186 0.1293 0.6206; 0.3610 0.1077 0.8739; 0.4085 0.3680 0.4192; 0.3123 0.3419 0.6773; 0.3961 0.3647 0.9172; 0.3845 0.6191 0.1167; 0.3779 0.6268 0.3830; 0.4435 0.6509 0.6226; 0.3594 0.6203 0.8695; 0.3120 0.8519 0.1610; 0.4114 0.8722 0.4011; 0.3195 0.8526 0.6774; 0.3999 0.8631 0.9330; 0.6727 0.1113 0.1255; 0.6237 0.1320 0.3786; 0.6678 0.1224 0.6263; 0.6065 0.1366 0.8827; 0.5390 0.4171 0.1708; 0.6543 0.3855 0.4027; 0.5635 0.3980 0.6697; 0.6457 0.3896 0.9249; 0.6302 0.6460 0.1220; 0.6180 0.6452 0.3750; 0.6920 0.5998 0.6142; 0.6105 0.6324 0.8696; 0.5645 0.9070 0.1788; 0.6698 0.8940 0.4276; 0.5670 0.9001 0.6665; 0.6363 0.8859 0.9121; 0.9134 0.1559 0.1359; 0.8667 0.1149 0.3789; 0.9165 0.1250 0.6229; 0.8498 0.1247 0.8754; 0.7973 0.3573 0.1773; 0.9098 0.3610 0.4336; 0.8127 0.3505 0.6647; 0.8926 0.3689 0.9077; 0.8762 0.6084 0.1203; 0.8658 0.6083 0.3731; 0.9407 0.6485 0.6152; 0.8576 0.6181 0.8692; 0.8204 0.8501 0.1635; 0.9140 0.8562 0.4123; 0.8136 0.8514 0.6728; 0.8810 0.8583 0.9118"}}, "notes_on_the_results": {"doubts": ["The structure found as the free path's top lies no higher than an end of its path in r²SCAN (24.8 meV per formula unit), PBEsol (27.0 meV per formula unit) and HSE06 (23.0 meV per formula unit), so it's no top there, and isn't given as a barrier."]}, "run_times": ["tighter r²SCAN+rVV10 relaxations of the phases in our DFT code, 6 runs (95 atoms): 70 to 163 s each on 8 vCPUs (AMD EPYC 9755, Intel Xeon).", "one route's r²SCAN+rVV10 relaxations and elastic bands in our DFT code, with starts and steps from PET-MAD, 4 runs (95 atoms): 692 to 3,976 s each on 8 vCPUs (AMD EPYC 9755, Intel Xeon 6975P-C).", "a search for paths with PET-MAD, and its r²SCAN+rVV10 saddles in our DFT code, 2 runs (95 atoms): 1,277 to 4,488 s each on 16 vCPUs (Intel Xeon 6975P-C, Intel Xeon Platinum 8259CL).", "r²SCAN+rVV10 single points in our DFT code, with a search for lower electronic states and Bader charges (95 atoms): 2,276 s on 8 vCPUs (AMD EPYC 9755).", "the phases, bands and saddle relaxed again in r²SCAN, in our DFT code, with steps from PET-MAD (95 atoms): 3,737 s on 8 vCPUs (AMD EPYC 9755).", "tighter r²SCAN relaxations of the phases in our DFT code (95 atoms): 671 s on 8 vCPUs (AMD EPYC 9755).", "r²SCAN single points in our DFT code, with a search for lower electronic states (95 atoms): 1,248 s on 8 vCPUs (AMD EPYC 9755).", "the phases, bands and saddle relaxed again in PBEsol, in our DFT code, with steps from PET-MAD (95 atoms): 2,213 s on 8 vCPUs (AMD EPYC 9755).", "tighter PBEsol relaxations of the phases in our DFT code (95 atoms): 351 s on 8 vCPUs (AMD EPYC 9755).", "PBEsol single points in our DFT code, with a search for lower electronic states (95 atoms): 342 s on 8 vCPUs (AMD EPYC 9755).", "the phases, bands and saddle relaxed again in LDA, in our DFT code, with steps from PET-MAD (95 atoms): 2,641 s on 8 vCPUs (AMD EPYC 9755).", "tighter LDA relaxations of the phases in our DFT code (95 atoms): 291 s on 8 vCPUs (AMD EPYC 9755).", "LDA single points in our DFT code, with a search for lower electronic states (95 atoms): 307 s on 8 vCPUs (AMD EPYC 9755).", "HSE06 single points in our DFT code, with a search for lower electronic states, 3 runs (95 atoms): 16 to 185 s each on one H100.", "r²SCAN+rVV10 single points in our DFT code, with a search for lower electronic states and Berry phases (95 atoms): 3,706 s on 8 vCPUs (AMD EPYC 9755).", "r²SCAN single points in our DFT code, with a search for lower electronic states and Berry phases (95 atoms): 4,720 s on 8 vCPUs (AMD EPYC 9755).", "PBEsol single points in our DFT code, with a search for lower electronic states and Berry phases (95 atoms): 988 s on 8 vCPUs (AMD EPYC 9755).", "LDA single points in our DFT code, with a search for lower electronic states and Berry phases (95 atoms): 1,005 s on 8 vCPUs (AMD EPYC 9755)."]}